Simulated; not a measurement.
{"formula": "MnAuZn", "space_group": "P-62m", "property": "optical response and colour of a metal", "method": {"name": "r²SCAN", "program": "dft", "known_error": "In our tests on 21 metals, its reflectance near 633 nm missed the measured one by 4 percentage points in the median, but by 19 to 28 in copper, TiN and AuAl₂, and in an earlier test by 38 in VN."}, "notes": ["The spectrum is that of independent particles, without local fields or spin–orbit coupling. The free electrons' damping isn't calculated, but taken as 0.1 eV. The transitions between bands are smeared by 0.1 eV, and their lifetimes, which would smooth peaks and dips, are left out.", "A reflectance is a flat surface's at normal incidence, and the colour is that of its mirror reflection in daylight. They and ε are means over polarisations. The film is free-standing and has that mean ε, and the sunlight is AM1.5G. The sphere is far smaller than the wavelength, and a value for a range is a mean over photon energy.", "r²SCAN puts the filled d bands of Au too high, so any transitions from them begin too low, in a true metal by some tenths of an eV. These are the figures of the magnetic order that is given, and can change much with that order. The plasma energy and colour can be far off if the moments are false.", "The lowest plasmon is taken as the first energy at which ε₁ rises through zero with an ε₂ under 2, or under 5 if that zero is sharp. The strongest peak of energy loss can lie far higher. Over 8 eV ε₁ often grazes zero, so the plasmon can be many eV wide, and another zero could have counted. Its energy hasn't been tested against measurement.", "The remaining notes are on the crystal's structure and ground state.", "r²SCAN can give a metal moments that are too large, or that the real one lacks, and can choose the wrong order.", "r²SCAN's large moments on Mn made several metals' volumes over 5% too large in our tests."], "structure": {"cell": {"a": 7.394, "c": 3.024}, "sites": [["Mn", "3f", 0.3744, 0, 0], ["Au", "1a", 0, 0, 0], ["Au", "2d", "1/3", "2/3", 0.5], ["Zn", "3g", 0.7047, 0, 0.5]], "relaxed_in": "r²SCAN", "starting_structure": "a calculated one from the Alexandria database"}, "values": {"unscreened_plasma_energy_of_free_electrons_eV": 5.25, "least_unscreened_plasma_energy_over_polarisations_eV": 5.12, "polarisation_of_plasmon_and_onset": "none, as they are those of the mean ε", "lowest_plasmon_eV": 12.0, "interband_onset_eV": null, "reflectance_percent": {"450 nm": 56, "550 nm": 64, "633 nm": 70, "650 nm": 70}, "permittivity_at_633_nm": {"ε1": -14, "ε2": 18}, "interband_ε2": {"0.5 eV": 81, "0.75 eV": 48, "1 eV": 37, "1.25 eV": 35, "1.5 eV": 24, "2 eV": 17, "3 eV": 8.3, "5 eV": 6.3}, "plasmonic_quality_−ε1/ε2_at_633_nm": 0.77, "colour_CIELAB": {"L*": 84, "a*": 1, "b*": 8, "C*": 8}, "sunlight_absorbed_by_an_opaque_piece_percent": 32, "daylight_through_a_10_nm_film_percent": 28, "width_of_hyperbolic_range_eV": 0.0, "absorption_of_a_small_sphere_in_water_um2_per_um3": {"400 to 700 nm": 22, "700 to 1350 nm": 4.2}, "mean_interband_ε2_from_800_to_2500_nm": 42}, "ground_state": {"method": "r²SCAN", "program": "dft", "energy_above_hull_meV_per_atom": 22, "magnetic_order": "ferromagnetic"}, "notes_on_the_results": {"notes": ["The free electrons' plasma energy is 5.25 eV (5.1 across c and 5.5 along c). With the transitions between bands, the lowest plasmon lies at 12.00 eV, where the mean ε₁ rises through zero and ε₂, with the free electrons' part, is 1.6.", "The mean ε₂ of the transitions between bands is already over 1 at 0.3 eV, the lowest energy that is looked at, so no onset is given. A clear window, in which it stays under 1 just above the plasmon, is looked for only where the plasmon lies under 5 eV.", "The absorption of a small sphere of it in water has no strong, clear peak between 0.5 and 5 eV, but rises to 72 μm² per μm³ by 5 eV. The sphere's plasmon needs ε₁ near −3.5 and a small ε₂.", "From 5.50 eV to 5.76 eV, ε₁ is negative for one polarisation and positive for another, and that is the widest of several such stretches. But to count as hyperbolic it has to be larger in size than ε₂ in both, and no such range is 0.05 eV wide. Within that stretch it comes nearest at 5.64 eV, where ε is 0.56 + 6.7i across c and −2.3 + 4.6i along c."]}, "run_times": {"this_property": ["r²SCAN single point with independent-particle optics (9 atoms, 784 k-points, 136 bands, k·p interpolation between the k-points, spin-polarised): 7.9 min on 4 vCPUs (Intel Xeon)."]}}